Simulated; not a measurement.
{"formula": "Ba3CaAg4", "space_group": "P4/mmm", "property": "Bader charges", "method": {"name": "r²SCAN, with Bader's analysis of the density", "program": "our DFT code", "known_error": "In our tests on over 100 crystals, our DFT code's and VASP's mean charges of an element differed by 0.01 e in the median, and by about 0.3 e at most, in perchlorates, where our DFT code's match a calculation with all the electrons."}, "notes": ["Sites are numbered by element in the order of the structure's list, and are given only where an element's atoms differ by 0.05 e or more.", "A Bader charge is not an oxidation state: in a salt it's usually smaller, and in an alloy it also counts how the atoms share the space.", "Our own script averages the atoms' charges, and gives any maximum of the density on a bond between two like atoms of a non-metal or metalloid to those atoms.", "Electrons between the atoms, as in an electride, count as an atom's unless the density has a maximum there."], "values": {"mean_charges_e": {"Ba": 1.11, "Ca": 1.36, "Ag": -1.17}, "charges_of_unlike_sites_e": {"Ag1": -1.14, "Ag2": -1.21}, "mean_basin_volumes_Å3": {"Ba": 30.1, "Ca": 15.6, "Ag": 36.7}}, "structure": {"cell": {"a": 3.987, "c": 15.903}, "sites": [["Ba", "1a", 0, 0, 0], ["Ba", "2g", 0, 0, 0.2614], ["Ca", "1b", 0, 0, 0.5], ["Ag", "2h", 0.5, 0.5, 0.1304], ["Ag", "2h", 0.5, 0.5, 0.4056]], "relaxed_in": "r²SCAN", "starting_structure": "a calculated one from the Alexandria database"}, "ground_state": {"method": "r²SCAN", "program": "our DFT code", "energy_above_hull_meV_per_atom": 40, "magnetic_order": "none"}, "run_times": {"this_property": ["Our DFT code, r²SCAN single point with Bader charges (8 atoms, 392 k-points): 34 s on 4 vCPUs (AMD EPYC)."]}}